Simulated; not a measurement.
{"formula": "K3NaTh2O6", "space_group": "C2/c", "property": "electronic permittivity and Born charges", "method": {"name": "HSE06 perturbation theory, with the ions held, on the structure from r²SCAN", "program": "dft", "known_error": "In our tests of HSE06 on 19 crystals without moments, the electronic permittivity was typically 2% from the measured one, and at worst 35% too low."}, "notes": ["The indices and the reflectance, at normal incidence, hold well below the gap and above the vibrations, and the polarisability is by Clausius and Mossotti's relation. A single permittivity is a mean over directions, and the single index and the reflectance follow from the mean electronic permittivity. The principal indices are listed lowest first, and the birefringence is their spread.", "Tensors have x along a and y in the plane of a and b, and a Born tensor is that of the atom at its site's listed position, with a row for each direction of the field. An element's sites are numbered in the structure's order.", "The structure's stability wasn't tested in HSE06.", "The values leave out spin–orbit coupling.", "The remaining notes are on the crystal's structure and ground state.", "The gap in r²SCAN is typically 20 to 30% too narrow, by our tests.", "With spin–orbit coupling a gap in r²SCAN is usually too narrow, so it needn't be nearer the real one than the gap without."], "structure": {"cell": {"a": 6.292, "b": 10.904, "c": 12.613, "beta": 99.54}, "sites": [["K", "4c", 0.25, 0.25, 0], ["K", "8f", 0.2326, 0.0776, 0.4998], ["Na", "4e", 0, 0.9164, 0.25], ["Th", "4e", 0, 0.2506, 0.25], ["Th", "4e", 0, 0.5833, 0.25], ["O", "8f", 0.0991, 0.4166, 0.1517], ["O", "8f", 0.151, 0.2671, 0.6521], ["O", "8f", 0.1503, 0.0995, 0.1527]], "relaxed_in": "r²SCAN", "starting_structure": "a measured one from the Crystallography Open Database"}, "values": {"electronic_permittivity": 3.07, "refractive_index": 1.75, "principal_refractive_indices": [1.68, 1.784, 1.787], "birefringence": 0.107, "reflectance_below_the_gap": 0.075, "electronic_polarisability_Å3_per_formula_unit": 20.8, "electronic_permittivity_tensor": [[3.18, 0, 0], [0, 3.19, 0], [0, 0, 2.82]], "born_charges_e": [{"site": "K1", "mean": 1.18, "tensor": [[1.09, -0.07, -0.03], [-0.07, 1.01, -0.06], [-0.04, -0.08, 1.45]]}, {"site": "K2", "mean": 1.18, "tensor": [[1.03, -0.03, 0.02], [-0.03, 1.07, -0.04], [0.02, -0.04, 1.45]]}, {"site": "Na", "mean": 1.06, "tensor": [[1.22, 0, 0], [0, 1.22, 0], [0, 0, 0.75]]}, {"site": "Th1", "mean": 4.6, "tensor": [[5.25, 0, 0.02], [0, 5.29, 0], [0.01, 0, 3.27]]}, {"site": "Th2", "mean": 4.6, "tensor": [[5.26, 0, -0.02], [0, 5.27, 0], [0, 0, 3.27]]}, {"site": "O1", "mean": -2.3, "tensor": [[-1.63, 0, 0.39], [0, -3.33, 0], [0.37, 0, -1.94]]}, {"site": "O2", "mean": -2.3, "tensor": [[-2.91, 0.74, -0.19], [0.75, -2.06, -0.33], [-0.19, -0.32, -1.93]]}, {"site": "O3", "mean": -2.3, "tensor": [[-2.9, 0.73, -0.2], [0.73, -2.07, -0.34], [-0.19, -0.33, -1.95]]}]}, "ground_state": {"method": "r²SCAN", "program": "dft", "energy_above_hull_meV_per_atom": 3, "magnetic_order": "none"}, "run_times": {"this_property": ["HSE06 single point (24 atoms, 9 k-points): 15 s on 16 vCPUs (AMD EPYC).", "HSE06 DFPT permittivity and Born charges with their ground state (24 atoms, 9 k-points, further k-points of its own for the field's response): 96 s on 16 vCPUs (AMD EPYC).", "Together these used 30 vCPU-minutes."]}}